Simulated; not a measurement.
{"formula": "Ba2Nb5O9", "space_group": "P4/mmm", "property": "surface energy and work function", "of": {"face": "(1 0 0)", "terminations": ["Ba2NbO4, with Nb4O5 at 2.09 Å beneath it as cut", "Nb4O5, with Ba2NbO4 at 2.09 Å beneath it as cut"]}, "method": {"name": "r²SCAN on a slab", "program": "dft", "known_error": "In our r²SCAN tests, work functions were 0.2 eV too low on average and up to 0.7 (37 faces of 16 crystals), and five elements' mean surface energies within 21% of measurement; compounds' are untested."}, "notes": ["The surface stress is rough: in our test on one face of a metal, it went from 0.8 to 1.9 N/m with the mesh and the thickness.", "The cut breaks 15.6 Ba–O (2.86 to 2.96 Å), 7.8 Nb–Nb (2.89 to 2.96 Å) and 7.8 Nb–O (2.09 Å) bonds per nm², for the two new faces together.", "The slab's two sides differ, so its energy and stress are their means, and any pair of numbers is in the order of the terminations.", "The slab is bare and stoichiometric. A learned potential (PET-OMat) chose its cut and starting positions, from which r²SCAN relaxed it, with its middle held. A reconstruction may have been missed, and no other thickness was tried."], "caution": "Some of these results are doubtful; see the notes after them.", "values": {"mean_surface_energy_J_per_m2": 1.33, "work_function_eV": [1.21, 2.94], "mean_tensile_surface_stress_averaged_over_directions_N_per_m": 2.4, "outer_atoms_move_out_from_slab_middle_A": [{"Ba": -0.14, "Nb": -0.07, "O": {"least": -0.12, "greatest": 0.06}}, {"Nb": {"least": -0.23, "greatest": -0.02}, "O": {"least": -0.2, "greatest": 0.22}}]}, "structure": {"cell": {"a": 4.179, "c": 12.246}, "sites": [["Ba", "2g", 0, 0, 0.1682], ["Nb", "1c", 0.5, 0.5, 0], ["Nb", "2e", 0, 0.5, 0.5], ["Nb", "2h", 0.5, 0.5, 0.337], ["O", "1b", 0, 0, 0.5], ["O", "2f", 0, 0.5, 0], ["O", "2h", 0.5, 0.5, 0.1607], ["O", "4i", 0, 0.5, 0.3273]], "relaxed_in": "r²SCAN", "starting_structure": "a measured one from the Crystallography Open Database", "slab": {"atoms": 48, "thickness_A": 12.5, "surface_cell": {"a": 4.18, "b": 12.25, "gamma": 90.0}}}, "ground_state": {"method": "r²SCAN", "program": "dft", "energy_above_hull_meV_per_atom": 0, "magnetic_order": "none"}, "notes_on_the_results": {"notes": ["A work function as low as this is doubtful, and the real one is probably higher."]}, "run_times": {"this_property": ["The learned potential PET-OMat, first guess at the structure, which DFT may not use (16 atoms): 11 s on 4 vCPUs (AMD EPYC).", "The learned potential PET-OMat, screening and relaxations of candidate slabs, 3 runs (at most 112 atoms): from 32 s (1 face) to 2.4 min (12 faces) on 16 vCPUs (Intel Xeon), summing to 4.0 min.", "r²SCAN relaxation in a fixed cell, 5 runs (cell with vacuum): from 62 s (16 atoms, 81 k-points, 5 steps) to 84 min (96 atoms, 15 k-points, 15 steps) on 16 vCPUs, summing to 2.0 h.", "r²SCAN single point (16 atoms, 169 k-points, cell with vacuum): 88 s on 4 vCPUs (Intel Xeon).", "r²SCAN single point, 8 runs: from 18 s (16 atoms, 1,014 k-points) to 8.0 min (96 atoms, 35 k-points, cell with vacuum) on 16 vCPUs, summing to 16 min.", "Together these used 37 vCPU-hours.", "These runs were for 5 cuts of its faces together."]}}